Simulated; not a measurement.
{"formula": "Ta2FeB2", "space_group": "Cmmm", "property": "altermagnetism and spin splitting", "method": {"name": "r²SCAN", "program": "dft", "known_error": "Its classing of a given order agreed with a second analysis for all 137 antiferromagnets in our tests, so it is as sure as the calculated order and structure."}, "notes": ["In the calculated order, spins are opposed in all of the Fe–Fe pairs at 3.07 Å and in none at 3.24 Å. The real crystal's pattern can be another.", "The values leave out spin–orbit coupling.", "The remaining notes are on the crystal's structure and ground state.", "r²SCAN puts the magnetic metals Cr, Fe and Co too low in energy beside many of their compounds, so one that has been made can seem unstable, most of all where that element is among its competing phases.", "r²SCAN can give a metal moments that are too large, or that the real one lacks, and can choose the wrong order."], "caution": "The crystal's structure or ground state is in some doubt; see the notes after the results.", "structure": {"cell": {"a": 3.072, "b": 11.373, "c": 3.242}, "sites": [["Ta", "4i", 0, 0.135, 0], ["Fe", "2c", 0.5, 0, 0.5], ["B", "4j", 0, 0.2921, 0.5]], "relaxed_in": "r²SCAN", "starting_structure": "a calculated one from the Open Quantum Materials Database"}, "values": {"is_altermagnet": false, "largest_spin_moment_within_a_sphere_μB": 2.17}, "ground_state": {"method": "r²SCAN", "program": "dft", "energy_above_hull_meV_per_atom": 43, "magnetic_order": "antiferromagnetic", "kind_of_order_is_decided_in_this_method": false}, "notes_on_the_results": {"notes": ["It isn't an altermagnet, since a translation takes one spin's atoms to the other's, which makes the two spins' bands the same at every k-point. None of the orders that were searched is one.", "The remaining notes are on the crystal's structure and ground state.", "The crystal lies 43 meV per atom above another structure of this formula, in space group P4/mbm.", "The magnetic order is undecided, since the lowest states are too close to rank with confidence."]}}